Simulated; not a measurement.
{"formula": "Li2Ag4InGa", "space_group": "P4/mmm", "property": "Bader charges", "method": {"name": "r²SCAN, with Bader's analysis of the density", "program": "our DFT code", "known_error": "In our tests on over 100 crystals, our DFT code's and VASP's mean charges of an element differed by 0.01 e in the median, and by about 0.3 e at most, in perchlorates, where our DFT code's match a calculation with all the electrons."}, "notes": ["A Bader charge is not an oxidation state: in a salt it's usually smaller, and in an alloy it also counts how the atoms share the space.", "Our own script averages the atoms' charges, and gives any maximum of the density on a bond between two like atoms of a non-metal or metalloid to those atoms.", "Electrons between the atoms, as in an electride, count as an atom's unless the density has a maximum there."], "values": {"mean_charges_e": {"Li": 0.86, "Ag": -0.5, "In": 0.14, "Ga": 0.12}, "mean_basin_volumes_Å3": {"Li": 3.5, "Ag": 22.2, "In": 21.4, "Ga": 16.3}}, "structure": {"cell": {"a": 4.451, "c": 6.741}, "sites": [["Li", "1a", 0, 0, 0], ["Li", "1d", 0.5, 0.5, 0.5], ["Ag", "4i", 0, 0.5, 0.2314], ["In", "1b", 0, 0, 0.5], ["Ga", "1c", 0.5, 0.5, 0]], "relaxed_in": "r²SCAN", "starting_structure": "a calculated one from the Open Quantum Materials Database"}, "ground_state": {"method": "r²SCAN", "program": "our DFT code", "energy_above_hull_meV_per_atom": 0, "magnetic_order": "none"}, "run_times": {"this_property": ["Our DFT code, r²SCAN single point with Bader charges (8 atoms, 640 k-points): 35 s on 4 vCPUs (Intel Xeon)."]}}